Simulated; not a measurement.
{"material": "amorphous SiO₂/largely crystalline HfO₂ with an oxide layer of 50% Al and 50% Dy, at 3.6×10¹⁴ cations/cm²", "family": "thinner and thicker dipole layers between amorphous silica and largely crystalline hafnia", "design": {"dopant": "Al", "codopant": "Dy", "share": 50, "cations": 4}, "added_cations_1e14_per_cm2": {"Al": 1.81, "Dy": 1.81}, "method": "Learned potentials made this structure. NEP89 quenched the two films, and PET-MAD relaxed them, and then, with every mass set to 25 u, melted the middle of the stack at 5000 K, held it at 3200 K for 4.5 ps, cooled it to 1400 K in 9 ps and then to 100 K, and relaxed it. r²SCAN in our DFT code at 500 eV (PAW, Γ point, dipole correction) then relaxed it for up to 12 steps, towards 0.12 eV/Å. Atoms tagged 0 stayed where the potentials put them, and those tagged 2 moved as one body. The undoped stacks' and crystalline oxides' values were calculated beforehand in our DFT code, with the same PAW files. A threshold shift is the vacuum step of a blank, which is the same stack with a layer of HfO₂, less this stack's. The learned potential is poor for open 4f shells, so it melted Y in place of Dy, and only the DFT relaxation tells the two apart. There Dy is trivalent, with its 4f electrons held in the core, so their levels are left out of the gap. The blank's layer has as many cations as this one. What HSE06 adds to the blank is taken from a blank with eight. No cell was tested for whether bonds still join the silica to the hafnia.", "check_against_measurements": "At this dose the method failed its check. With La, Al and Y, mean shifts from the blank were 0.165 V off, where predicting no shift gives 0.166, though the three came out in the measured order. From the stack with no layer, which wasn't the check's zero, they were 0.05 V off. The measured values were interpolated or scaled from other doses, and the other elements and quantities are unchecked at this one. Measured with Al alone, in other stacks: +40 mV for each 10¹⁴/cm² (Suarez-Segovia et al., IEEE Electron Device Letters), and +0.12 V for 0.56 nm of its oxide (Zheng et al., IEEE Transactions on Electron Devices, 2022). Measured with Dy alone, in other stacks: about −0.25 V from a 1 nm cap, of which an unknown share reached the interface (Van Elshocht et al., Journal of Vacuum Science and Technology B 27, 209, 2009).", "limits": "There is no silicon channel, gate metal or fixed charge, and the layer was put at the interface by hand. The potentials have no explicit long-range electrostatics. PET-MAD's energies favour large dipoles more than r²SCAN's do, so it probably exaggerates differences between layers. The slab's free faces can set its gap. The melt's height is fixed by an assumed volume for each oxide, which the added thickness mostly repeats.", "note": "This is one small glass. Its step scatters from glass to glass by 0.6 to 1.2 V, depending on the layer, so only the mean of many is a prediction. A state's shares are as our DFT code divides it among the atoms, and another division would give other shares.", "caution": "Some of these results are doubtful; see the notes after them.", "zero_of_the_shifts": "The blank only adds HfO₂ to HfO₂, which should shift nothing, yet its vacuum step lies 0.21 ± 0.05 V from that of the stack with no layer, for an unknown cause. So the zero of these shifts is unsure by about that much, and those from the blank were mostly more negative than the measured ones. This layer's mean shift is negative from the blank and positive from the stack with no layer, so the calculation doesn't show which way it moves a threshold.", "threshold_shift_of_all_cells_V": {"mean": -0.112, "standard_error": 0.088, "cells": 124, "mean_from_the_stack_with_no_layer": 0.103}, "r2SCAN": {"vacuum_step_hafnia_less_silica_eV": -0.945, "slab_gap_eV": 3.945, "highest_filled_state_shares": {"Si": 0.0, "O": 0.96, "Hf": 0.04, "Al": 0.0, "Dy": 0.0}, "lowest_empty_state_shares": {"Si": 0.01, "O": 0.45, "Hf": 0.52, "Al": 0.01, "Dy": 0.01}, "threshold_shift_V": -0.994, "largest_force_left_eV_per_angstrom": 0.068, "dopants": {"Al": {"effective_coordination_number": 4.1, "oxygen_bond_angstrom": 1.783, "share_of_its_oxygens_on_Si": 0.56, "share_of_its_oxygens_on_Hf": 0.67}, "Dy": {"effective_coordination_number": 5.55, "oxygen_bond_angstrom": 2.295, "share_of_its_oxygens_on_Si": 0.55, "share_of_its_oxygens_on_Hf": 0.73}}, "Si_O_Si_bridges": 43, "oxygens_on_one_Si": 10, "O_O_bonds": 0}, "structure_from_the_learned_potentials": {"cell_angstrom": [10.5, 10.5, 28.0], "elements": "Si O O Si O O O O O O O O O O Si O O O O Si O Si O Si O O O Si O O Si O Si Si O O O O O Si O O Si Si Si Si Si O O O O O O Si Si O O O Si Si Si Si O O O O O O Si Si O O O O O Hf O O Hf Hf O O O Hf Hf O Hf O Hf O O Hf O O O O O O O O O O Hf Hf O Hf O Hf Hf Hf O O Hf O O O O O O O O Hf O O O O O O Hf O O Hf O Hf Hf O Hf O Hf Hf Hf O O O O Al O Al O O O Dy Dy O", "tags": "0110000011001011011111110101001001100110111010111110011011000011000001101222211212122212221112222212212111211111211122111211212112221111222121221111111111", "positions_angstrom": [[5.218, 5.362, 8.152], [1.036, 5.952, 11.749], [8.056, 3.697, 9.5], [4.324, 3.213, 6.263], [1.137, 1.319, 6.079], [6.629, 0.207, 6.282], [0.399, 10.289, 8.233], [4.559, 6.758, 7.593], [1.678, 5.458, 9.253], [3.328, 2.175, 12.496], [2.836, 3.386, 5.621], [2.194, 7.564, 6.809], [0.919, 8.018, 9.976], [7.838, 1.337, 8.399], [1.53, 3.817, 9.256], [9.647, 5.96, 10.063], [4.456, 1.588, 6.392], [9.079, 8.948, 10.044], [5.39, 6.803, 12.036], [9.962, 0.848, 11.89], [5.556, 5.544, 9.71], [4.169, 10.084, 9.588], [3.065, 0.644, 10.168], [4.031, 3.541, 13.012], [0.028, 6.51, 5.661], [6.806, 1.948, 10.886], [10.154, 7.907, 7.814], [8.097, 5.868, 13.077], [5.563, 3.87, 5.387], [4.366, 4.037, 7.686], [2.453, 1.736, 11.198], [4.326, 9.26, 6.441], [7.028, 4.199, 6.089], [9.332, 4.633, 9.19], [8.835, 7.18, 12.34], [3.38, 8.829, 8.805], [7.637, 2.713, 6.297], [5.048, 9.771, 10.92], [6.018, 0.765, 13.194], [1.472, 2.885, 6.358], [3.066, 7.502, 12.852], [7.366, 9.331, 11.969], [4.596, 7.501, 13.278], [0.607, 7.782, 6.491], [0.725, 6.41, 10.252], [0.201, 0.11, 6.612], [8.796, 8.683, 11.651], [4.745, 4.222, 11.731], [1.049, 1.181, 11.803], [9.157, 1.46, 13.143], [8.707, 0.126, 16.847], [1.792, 2.91, 7.949], [9.182, 0.542, 6.3], [5.715, 5.427, 11.295], [7.972, 2.062, 9.82], [9.522, 5.233, 7.71], [7.206, 5.048, 11.894], [2.366, 3.159, 10.445], [10.381, 8.952, 9.046], [7.81, 1.194, 6.797], [5.103, 0.162, 6.833], [3.623, 8.076, 7.38], [10.477, 3.554, 9.556], [9.286, 1.32, 10.51], [5.194, 0.178, 8.441], [0.514, 9.245, 5.777], [6.644, 5.122, 7.384], [0.252, 3.848, 5.885], [9.777, 5.136, 6.123], [5.896, 9.905, 12.303], [2.092, 6.189, 17.299], [8.309, 4.967, 5.401], [9.701, 8.43, 15.781], [5.413, 8.512, 20.788], [5.414, 5.793, 20.604], [1.916, 7.047, 22.185], [1.916, 5.794, 20.604], [2.997, 4.689, 13.652], [8.896, 5.07, 18.254], [5.411, 1.792, 22.177], [3.454, 1.184, 14.961], [3.661, 0.499, 22.542], [7.45, 4.702, 16.545], [7.162, 9.629, 21.074], [0.164, 4.384, 21.091], [1.91, 3.267, 20.795], [3.253, 5.604, 15.661], [7.16, 2.939, 22.611], [8.91, 1.792, 22.18], [8.913, 3.27, 20.799], [6.836, 1.925, 18.637], [1.95, 1.926, 15.901], [5.208, 3.216, 14.067], [7.162, 8.193, 22.608], [1.906, 0.543, 20.59], [8.917, 5.798, 20.61], [8.91, 0.545, 20.591], [1.915, 8.514, 20.787], [1.513, 6.476, 14.758], [0.161, 2.938, 22.613], [5.411, 0.541, 20.59], [8.817, 4.501, 13.703], [3.663, 4.382, 21.084], [0.322, 6.85, 16.363], [0.184, 4.489, 19.0], [5.658, 3.786, 17.951], [3.665, 8.195, 22.606], [2.011, 4.261, 18.27], [5.421, 1.276, 15.169], [8.67, 1.179, 18.548], [7.263, 9.799, 18.853], [3.863, 4.181, 18.92], [5.414, 7.045, 22.186], [4.721, 6.745, 14.742], [2.494, 3.863, 16.299], [1.291, 0.069, 16.453], [7.16, 0.497, 22.547], [3.666, 5.75, 22.559], [7.147, 4.564, 19.038], [9.471, 7.055, 18.014], [0.093, 2.22, 15.236], [3.664, 9.63, 21.07], [1.823, 2.157, 18.011], [5.002, 5.212, 16.641], [7.164, 5.75, 22.564], [4.893, 2.106, 17.115], [8.914, 8.516, 20.796], [6.892, 7.488, 16.813], [8.284, 8.607, 17.405], [5.414, 3.266, 20.792], [0.171, 5.751, 22.567], [1.91, 1.792, 22.178], [10.483, 10.069, 18.933], [1.771, 0.208, 18.44], [5.507, 0.385, 18.27], [10.014, 5.101, 16.368], [0.165, 9.632, 21.072], [0.158, 0.497, 22.547], [8.916, 7.049, 22.192], [8.902, 3.459, 15.564], [7.163, 4.384, 21.089], [3.658, 10.058, 18.788], [3.661, 2.939, 22.608], [0.168, 8.195, 22.606], [7.223, 6.425, 14.273], [6.401, 6.138, 15.801], [7.43, 2.196, 15.122], [2.016, 6.173, 13.08], [5.842, 10.296, 16.43], [9.132, 2.904, 17.616], [5.196, 8.971, 13.431], [7.225, 2.697, 12.834], [9.82, 0.089, 15.027], [9.908, 9.711, 12.347]]}, "structure_after_r2SCAN": {"cell_angstrom": [10.5, 10.5, 28.0], "elements": "Si O O Si O O O O O O O O O O Si O O O O Si O Si O Si O O O Si O O Si O Si Si O O O O O Si O O Si Si Si Si Si O O O O O O Si Si O O O Si Si Si Si O O O O O O Si Si O O O O O Hf O O Hf Hf O O O Hf Hf O Hf O Hf O O Hf O O O O O O O O O O Hf Hf O Hf O Hf Hf Hf O O Hf O O O O O O O O Hf O O O O O O Hf O O Hf O Hf Hf O Hf O Hf Hf Hf O O O O Al O Al O O O Dy Dy O", "tags": "0110000011001011011111110101001001100110111010111110011011000011000001101222211212122212221112222212212111211111211122111211212112221111222121221111111111", "positions_angstrom": [[5.218, 5.362, 8.152], [1.076, 5.976, 11.708], [8.08, 3.714, 9.498], [4.324, 3.213, 6.263], [1.137, 1.319, 6.079], [6.629, 0.207, 6.282], [0.399, 10.289, 8.233], [4.559, 6.758, 7.593], [1.679, 5.505, 9.197], [3.395, 2.313, 12.446], [2.836, 3.386, 5.621], [2.194, 7.564, 6.809], [0.92, 8.045, 9.972], [7.838, 1.337, 8.399], [1.554, 3.862, 9.23], [9.652, 5.994, 10.052], [4.456, 1.588, 6.392], [9.078, 9.01, 10.024], [5.438, 6.972, 11.966], [10.004, 0.978, 11.85], [5.593, 5.622, 9.679], [4.167, 10.102, 9.587], [3.07, 0.666, 10.183], [4.056, 3.701, 12.971], [0.028, 6.51, 5.661], [6.822, 1.972, 10.869], [10.154, 7.907, 7.814], [8.133, 6.016, 13.016], [5.563, 3.87, 5.387], [4.366, 4.037, 7.686], [2.508, 1.828, 11.172], [4.326, 9.26, 6.441], [7.028, 4.199, 6.089], [9.35, 4.653, 9.196], [8.888, 7.32, 12.302], [3.38, 8.829, 8.805], [7.637, 2.713, 6.297], [5.088, 9.836, 10.898], [6.036, 0.932, 13.159], [1.472, 2.885, 6.358], [3.096, 7.642, 12.733], [7.414, 9.49, 11.981], [4.617, 7.673, 13.191], [0.607, 7.782, 6.491], [0.734, 6.435, 10.225], [0.201, 0.11, 6.612], [8.826, 8.825, 11.642], [4.77, 4.378, 11.691], [1.081, 1.349, 11.793], [9.181, 1.604, 13.082], [8.728, 0.388, 16.745], [1.792, 2.91, 7.949], [9.182, 0.542, 6.3], [5.745, 5.575, 11.263], [7.982, 2.08, 9.801], [9.522, 5.233, 7.71], [7.238, 5.193, 11.84], [2.46, 3.23, 10.376], [10.381, 8.952, 9.046], [7.81, 1.194, 6.797], [5.103, 0.162, 6.833], [3.623, 8.076, 7.38], [10.514, 3.603, 9.59], [9.322, 1.374, 10.456], [5.194, 0.178, 8.441], [0.514, 9.245, 5.777], [6.644, 5.122, 7.384], [0.252, 3.848, 5.885], [9.777, 5.136, 6.123], [5.934, 10.066, 12.274], [2.096, 6.452, 17.216], [8.309, 4.967, 5.401], [9.728, 8.686, 15.704], [5.411, 8.849, 20.702], [5.412, 6.13, 20.518], [1.914, 7.384, 22.099], [1.913, 6.131, 20.518], [3.029, 4.846, 13.614], [8.893, 5.336, 18.144], [5.409, 2.129, 22.091], [3.472, 1.429, 14.909], [3.659, 0.836, 22.456], [7.449, 4.915, 16.466], [7.16, 9.967, 20.988], [0.161, 4.722, 21.005], [1.908, 3.604, 20.709], [3.267, 5.839, 15.608], [7.157, 3.276, 22.525], [8.908, 2.129, 22.094], [8.91, 3.607, 20.712], [6.856, 2.213, 18.549], [1.974, 2.194, 15.837], [5.256, 3.405, 14.006], [7.16, 8.531, 22.522], [1.904, 0.88, 20.504], [8.915, 6.135, 20.524], [8.907, 0.882, 20.505], [1.913, 8.851, 20.701], [1.529, 6.691, 14.672], [0.158, 3.276, 22.527], [5.409, 0.878, 20.504], [8.862, 4.658, 13.621], [3.66, 4.719, 20.998], [0.337, 7.092, 16.273], [0.179, 4.799, 18.914], [5.663, 4.051, 17.906], [3.662, 8.532, 22.52], [2.007, 4.529, 18.21], [5.441, 1.495, 15.114], [8.679, 1.442, 18.451], [7.285, 10.096, 18.763], [3.86, 4.477, 18.846], [5.412, 7.383, 22.1], [4.746, 6.926, 14.652], [2.511, 4.116, 16.249], [1.312, 0.333, 16.383], [7.157, 0.834, 22.46], [3.664, 6.087, 22.473], [7.148, 4.876, 18.954], [9.492, 7.32, 17.916], [0.124, 2.473, 15.159], [3.662, 9.967, 20.984], [1.832, 2.426, 17.945], [5.015, 5.46, 16.583], [7.162, 6.088, 22.478], [4.906, 2.366, 17.044], [8.912, 8.854, 20.71], [6.936, 7.718, 16.708], [8.303, 8.865, 17.307], [5.411, 3.603, 20.706], [0.169, 6.088, 22.481], [1.907, 2.129, 22.092], [10.478, 10.381, 18.848], [1.78, 0.491, 18.367], [5.512, 0.668, 18.2], [10.009, 5.356, 16.254], [0.162, 9.969, 20.986], [0.156, 0.834, 22.461], [8.914, 7.386, 22.106], [8.923, 3.674, 15.491], [7.16, 4.721, 21.003], [3.665, 10.354, 18.722], [3.658, 3.277, 22.522], [0.166, 8.532, 22.52], [7.249, 6.58, 14.196], [6.412, 6.352, 15.723], [7.455, 2.407, 15.041], [2.05, 6.317, 13.018], [5.852, 10.528, 16.382], [9.164, 3.167, 17.541], [5.21, 9.14, 13.394], [7.258, 2.85, 12.774], [9.892, 0.322, 14.974], [9.966, 9.845, 12.292]]}, "notes_on_the_results": {"known_limit": "Where our DFT code holds a lanthanide's 4f shell in the core, it uses pslibrary's PAW files with an added f projector. That projector was set by agreement with VASP, so a repeat in VASP isn't wholly independent. "}, "run_times": ["melt and quench of 2 cells with the learned potential PET-MAD, 64 runs (154 atoms): 1,965 to 4,939 s each on 4 vCPUs (AMD EPYC, Intel Xeon).", "r²SCAN relaxation in our DFT code, 126 runs (154 atoms): 100 to 594 s each on 16 vCPUs (AMD EPYC, Intel Xeon).", "HSE06 single point in our DFT code, 4 runs (154 atoms): 413 to 609 s each on 16 vCPUs (AMD EPYC)."]}